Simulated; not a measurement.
{"formula": "Pb2PdBr6", "space_group": "P2_1/c", "property": "Seebeck coefficient against doping and temperature", "of": {"carriers": "holes"}, "method": {"name": "Boltzmann equation at a constant relaxation time, on r²SCAN's bands with spin–orbit coupling and without rVV10", "program": "The DFT code and BoltzTraP2 26.3.1", "known_error": "In our only tests with gaps over 1 eV in r²SCAN, on three oxides and TiCoSb, whose gaps reach 2.2 eV, it fell short of all 14 measured coefficients, typically by a third. Our checks add no k-points between the lines that a note describes, so a value can occasionally be off by several times what they show, above all where many bands cross near an edge, as in a supercell."}, "notes": ["Each mass is that of one parabolic band with as many holes and the same conductivity or Seebeck coefficient. Those are of the holes alone, and count the undoped crystal's own among them.", "The values without an axis are for grains of all orientations side by side. In so low a symmetry the axes are the conductivity's principal ones, which are found anew at each doping and temperature.", "While one sign of carrier conducts, the coefficient depends on how the relaxation time changes with energy, and not on its length. The second set of values has scattering in proportion to the density of states, which in doped crystals missed measurements by more, nearly always falling short, and sometimes had the wrong sign.", "The highest power factor is sought among the dopings of 10¹⁷ to 10²¹ per cm³ that give the coefficient the carriers' own sign, and leave the Fermi level within 0.5 eV of the gap.", "Doping only moves the Fermi level in the static crystal's bands, which is crude at 10²¹ per cm³. Phonon drag and polarons are left out, and whether the crystal can be so doped or so heated isn't calculated.", "The remaining notes are on the crystal's structure and ground state.", "In our tests on compounds of Rh, Ir, Pd, Pt or Au with oxygen or a halogen, the gap in r²SCAN+rVV10 was typically 30 to 50% narrower than HSE06's, which may itself be too wide."], "caution": "Some of these results are doubtful; see the notes after them.", "structure": {"cell": {"a": 9.493, "b": 6.612, "c": 8.338, "beta": 90.5}, "sites": [["Pb", "4e", 0.2771, 0.0459, 0.6174], ["Pd", "2a", 0, 0, 0], ["Br", "4e", 0.0537, 0.193, 0.3453], ["Br", "4e", 0.2452, 0.6156, 0.4737], ["Br", "4e", 0.4418, 0.1466, 0.327]], "relaxed_in": "r²SCAN+rVV10", "starting_structure": "a calculated one from the Materials Project"}, "values": {"net_doping_per_cm3": [1e+18, 1e+19, 1e+20, 1e+21], "seebeck_coefficient_microvolt_per_K": {"300 K": [697, 498, 299, 98], "600 K": [738, 539, 340, 137], "900 K": [601, 556, 360, 156]}, "seebeck_coefficient_with_scattering_by_density_of_states_microvolt_per_K": {"300 K": [696, 497, 298, 88], "600 K": [734, 536, 337, 134], "900 K": [623, 556, 359, 156]}, "seebeck_coefficient_by_axis_microvolt_per_K": {"best conducting": {"300 K": [694, 495, 296, 93], "600 K": [731, 533, 334, 129], "900 K": [630, 550, 353, 148]}, "second": {"300 K": [722, 524, 324, 120], "600 K": [759, 561, 362, 156], "900 K": [611, 572, 375, 170]}, "third": {"300 K": [643, 445, 244, 29], "600 K": [685, 487, 287, null], "900 K": [null, 515, 323, null]}}, "conductivity_over_relaxation_time_1e18_per_ohm_m_s": {"300 K": [0.0064, 0.064, 0.64, 5.8], "600 K": [0.0052, 0.052, 0.51, 4.5], "900 K": [0.005, 0.041, 0.41, 3.6]}, "conductivity_over_relaxation_time_by_axis_1e18_per_ohm_m_s": {"best conducting": {"300 K": [0.012, 0.12, 1.2, 11], "600 K": [0.0093, 0.093, 0.92, 7.9], "900 K": [0.0085, 0.072, 0.71, 6.2]}, "second": {"300 K": [0.0053, 0.053, 0.54, 5.8], "600 K": [0.0052, 0.052, 0.52, 5.0], "900 K": [0.0055, 0.046, 0.45, 4.2]}, "third": {"300 K": [0.0019, 0.019, 0.18, 0.98], "600 K": [0.00099, 0.0099, 0.095, null], "900 K": [0.00095, 0.0064, 0.062, null]}}, "undoped_seebeck_coefficient_microvolt_per_K": {"600 K": -139, "900 K": -25}, "undoped_seebeck_coefficient_with_scattering_by_density_of_states_microvolt_per_K": {"600 K": -105, "900 K": 57}, "undoped_seebeck_coefficient_by_axis_microvolt_per_K": {"best conducting": {"600 K": 81, "900 K": 90}, "second": {"600 K": -197, "900 K": -29}, "third": {"600 K": -734, "900 K": -487}}, "undoped_conductivity_over_relaxation_time_1e18_per_ohm_m_s": {"600 K": 3.3e-05, "900 K": 0.0028}, "undoped_conductivity_over_relaxation_time_by_axis_1e18_per_ohm_m_s": {"best conducting": {"600 K": 4.9e-05, "900 K": 0.0043}, "second": {"600 K": 3.5e-05, "900 K": 0.0031}, "third": {"600 K": 1.5e-05, "900 K": 0.001}}, "undoped_carriers_of_each_sign_per_cm3": {"600 K": 2800000000000000.0, "900 K": 3.3e+17}, "fermi_level_below_the_valence_band_top_eV": {"300 K": [-0.16, -0.1, -0.04, 0.05], "600 K": [-0.36, -0.24, -0.12, 0.03], "900 K": [-0.56, -0.39, -0.21, -0.01]}, "conductivity_mass_in_electron_masses": {"300 K": [4.4, 4.4, 4.4, 4.9], "600 K": [5.5, 5.5, 5.5, 6.2], "900 K": [6.8, 6.8, 6.9, 7.8]}, "seebeck_mass_in_electron_masses": {"300 K": [4.8, 4.8, 4.7, 3.5], "600 K": [3.3, 3.3, 3.3, 2.7], "900 K": [2.6, 2.6, 2.5, 2.1]}, "highest_power_factor_over_relaxation_time_1e10_W_per_m_K2_s": {"300 K": 7.9, "600 K": 9.6, "900 K": 9.4}, "doping_at_that_power_factor_per_cm3": {"300 K": 4e+20, "600 K": 5e+20, "900 K": 6e+20}, "seebeck_coefficient_at_that_power_factor_microvolt_per_K": {"300 K": 182, "600 K": 192, "900 K": 198}, "gap_of_these_bands_eV": 1.31}, "ground_state": {"method": "r²SCAN+rVV10", "program": "dft", "energy_above_hull_meV_per_atom": 1, "magnetic_order": "none"}, "notes_on_the_results": {"notes": ["The undoped crystal's own electrons and holes change the coefficient by 10 μV/K or more up to 10¹⁸ per cm³ at 900 K, and the second set's often at heavier doping and lower temperature too. Those values hang on the gap, and on giving electrons and holes the same relaxation time. r²SCAN usually makes a gap too narrow. HSE06 gives these bands a gap of 2.34 eV.", "The bands have a gap of 1.31 eV, against a gap of 1.35 eV without spin–orbit coupling.", "Within 0.3 eV of their top, the valence bands have maxima at Γ (one valley), at the zone-boundary point k = (0.5, 0.5, −0.5) (one valley, 0.11 eV lower), at the zone-boundary point k = (0, 0.5, 0.5) (one valley, 0.12 eV lower) and at Γ (one valley, 0.28 eV lower). Here k is in the reciprocal axes of the conventional cell. Valleys with a barrier of under 15 meV between them count as one. Where two bands cross, the interpolation can make the crossing look like a valley.", "The sums count the calculated bands' states within 1.2 eV of the band edges, with BoltzTraP2's limit on the Fermi function's argument (fd._FD_XMAX) set to 60. For the second set, our script finds the mean squared velocity at each energy in bins of 0.005 meV, on up to eight randomly shifted k-meshes.", "BoltzTraP2 interpolated the bands from 334 k-points that symmetry leaves distinct, and misses further points near the edges by about 1 meV. The crystal's lattice planes lie up to 9.5 Å apart, so each k-point near a band edge was put on a line of 12 across the zone, at right angles to those planes. As a check, the sums were repeated with lines of half as many, and with a Fourier series that is smoother from one line to the next, each time with other random shifts. That changes the given tables of Seebeck coefficients and conductivities by 5% or less, with a coefficient's size taken as at least 86 μV/K and at most 500. Any that it changes by over 5%, or doesn't give, is null, as is an axis's coefficient wherever its conductivity is. So is any mass or power factor that rests on one, or itself changes by over 10%, or whose best doping isn't settled.", "The undoped values hang on the gap, and the coefficient above all on the assumption that electrons and holes have the same relaxation time. At 900 K the two sets disagree even in its sign, so the bands alone don't settle it. At 600 K they hold only for a perfect crystal, since a real one's defects can outnumber so few carriers. At 300 K so few carriers cross the gap that they aren't given."]}, "run_times": {"this_property": ["r²SCAN single point (18 atoms, 24 k-points): 16 s on 4 vCPUs (AMD EPYC).", "r²SCAN single point (18 atoms, 72 k-points): 13 s on 16 vCPUs (AMD EPYC).", "r²SCAN single point with band energies, 3 runs (18 atoms, 24 k-points): from 8 s (bands at 45 k-points) to 20 s (bands at 73 k-points) on 16 vCPUs (AMD EPYC), summing to 37 s.", "r²SCAN single point with band energies (18 atoms, 24 k-points, bands at 5 k-points): 17 s on 4 vCPUs (AMD EPYC).", "r²SCAN+SOC single point with band energies, 2 runs (18 atoms, 24 k-points): 22 s (bands at 25 k-points) and 2.9 min (bands at 156 k-points) on 16 vCPUs.", "r²SCAN+SOC single point with band energies (18 atoms, 24 k-points, bands at 199 k-points): 4.8 min on 16 vCPUs (Intel Xeon).", "BoltzTraP2, band interpolation and Boltzmann transport, 3 runs (18 atoms, 16 bands): from 11 s (334 irreducible k-points) to 13 s (172 irreducible k-points) on 4 vCPUs (AMD EPYC), summing to 35 s.", "BoltzTraP2, band interpolation and search for valleys (18 atoms, 16 bands, 141 irreducible k-points): 2 s on 4 vCPUs (AMD EPYC).", "Together these used 2.5 vCPU-hours."]}}